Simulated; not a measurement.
{"film": "amorphous In–Ga oxide (In:Ga = 3:1)", "defect": "an oxygen vacancy", "series": "Oxygen vacancies in amorphous In–Ga oxide (In:Ga = 3:1), from site to site", "method": "Plane-wave PAW DFT in our DFT code, at the one k-point (¼, ¼, ¼) and at the film's own fixed lattice. r²SCAN found the structures, with the middle of a smooth cutoff at 330 eV in the searches and then at 540 eV. HSE06, DD-PBE0 and HISS are single points at those structures, at 510 eV. DD-PBE0 has 1/ε∞ = 0.255 of exact exchange, by the film's calculated ε∞, and HISS is a double range-separated hybrid. An even number of electrons was relaxed without spin, and then tested for a lower magnetic state in r²SCAN, but in the hybrids only at saddles with a narrow gap. \"HSE06, relaxed\" is no single point, but has each structure converged again in HSE06. At each charge DFT relaxed starting structures about the site, and for a full shell that stayed there a learned potential proposed more. The lowest form at the site was taken, which needn't be the lowest in the cell. Where hops were searched, it then settled, step by step, into any lower minimum that it reaches with its electrons kept, either over less than 0.2 eV or, if that minimum is no hop away, by a way no higher than its lowest hop. Values are for the settled form unless they say otherwise. A vacancy lies at that O site of the perfect film which is left over when all O are matched to those by the least movement, so it can move while trapped electrons stay on some of the same metals. An ionised one often settles at another site, and its main level then includes that move. Annealing, which wasn't done, would let an ionised one find lower sites and the glass close up further about it, and so raise its levels. A formation energy has the Fermi level at the conduction edge, counts O from ½O₂ and H from ½H₂ at rest, and has Kumagai and Oba's correction for a charge's images. A level (q/q′) is the Fermi level at which those charges tie. Levels are counted from the same method's conduction edge in the perfect cell, with its atoms at rest, so a negative one is in the gap and a positive one in the band. That edge is at Γ, from a 2×2×2 mesh. Electrons that spread over more than a quarter of the atoms are the band's, and give no value. Atoms' shares and charges, lengths and harmonic wavenumbers are r²SCAN's. A free energy adds the ideal gas and three modes for each atom that comes or goes, and no other change in the film's vibrations or edges. To see whether the glass itself had relaxed, each full shell's form was undone, with any missing O put back in the best of up to 25 holes. A form one hop away wasn't, and may include such a gain. It's the end of one of the lowest few hops, and others may end lower. In, Ga and Zn count as bonded to O within 2.65, 2.35 and 2.5 Å, and to H within 2.45, 2.2 and 2.25. A bond to O is broken or made if it passes that by 0.15 Å on both sides. Coordinates are in Å from the O, the vacant site, the H or the middle of two H.", "film's_making": "The film is modelled by 8 cubic, periodic and stoichiometric cells of 180 atoms, with no surface and no hydrogen of their own. A learned potential cooled each from a melt, at 10 K/ps from 1,900 to 700 K, at no pressure. r²SCAN relaxed the cells to zero pressure, though a cube keeps a shear stress of about 1 GPa, and aged them: it put a vacancy (neutral, and +2) or a proton at each O, or a hydride beside each metal atom, relaxed, undid that and relaxed again, and kept any form that was over 0.04 eV lower with no O–O or metal–metal bond. A wider search can still find lower ones. A sputtered or ALD film isn't made so, and its structure may differ.", "known_errors": "At 34 sites r²SCAN's search was repeated with twice the effort and another seed. Of their 60 forms, 49 kept their energy within 0.05 eV. Seven came out lower, by up to 0.4 eV (about 30% of r²SCAN's gap), and four higher, by up to 0.75. Forms in five compositions were relaxed again in cells eight times as large, in r²SCAN at the lower cutoff and with no new search. Some bare vacancies then gave their electrons to the band, and fell by 0.4 to 1.5 eV (30% of r²SCAN's gap or more), so the small cell can hold forms that a film wouldn't. They were all three neutral ones whose filled level lay within 0.3 eV of the conduction edge, three of 13 from there to 0.7, and seven of nine at +1 within 0.6, but none of 13 deeper forms. With electrons kept at the defect, 39 levels moved by 0.05 eV (root mean square; 4% of that gap), and 81 formation energies by 0.06, but 20 others, in which more than five atoms move over 0.5 Å, by 0.18 (15%). At the same structures, 16 r²SCAN levels differed in VASP by 0.04 eV, and 40 formation energies by 0.07 (root mean squares; 3 and 5% of the gap). From each method's conduction edge, 29 levels lay on average 0.57 eV higher in r²SCAN than in the RPA with G₀W₀'s edge, and 0.40 higher in HSE06 (19 and 14% of G₀W₀'s gap). DD-PBE0's and HISS's differed from the RPA's by 2 and 5% of it (root mean squares), though their gaps are 17% wider. Where the ionised vacancy barely stays at its site, how far it settles depends on the search. ", "lab_check": "We found no measured thermodynamic level or formation energy of this defect in an amorphous film, so those and their trends with composition are unchecked. In crystalline ZnO, each method makes the vacancy deep, with no stable +1 charge, as is observed. Its filled level's depth there was 32% (1.0 eV) less than its absorption peak's energy in HSE06, which misses our bar of 0.8 eV, and 9 to 11% less in DD-PBE0 and HISS. With no bar set, 53 neutral vacancies' filled levels in amorphous InGaZnO₄ were compared with the mean optical depths of states in two sorts of transistor, which were put down to vacancies only by comparison with DFT. On average HSE06's were 17 and 31% too shallow, DD-PBE0's 36 and 13% too deep, and HISS's within 15%. HSE06's gap of amorphous InGaZnO₄ is 21% under measured ones, and DD-PBE0's and HISS's are 8 to 9% over.", "cell": {"atoms": "In54 Ga18 O108", "side_Å": 13.26, "film's_density_g/cm³": 6.51}, "site": "cell 7, site 162 (In3Ga), an O that was chosen at random, apart from its cell's others", "that_O_in_the_perfect_film": {"its_metals_(and_how_many_O_each_has)": "Ga at 1.95 Å (6 O), In at 2.14 Å (6 O), In at 2.26 Å (6 O), In at 2.45 Å (6 O)", "Bader_charge_e": -1.33, "electron's_potential_energy_over_the_mean_at_O_eV": 0.04, "atoms_within_3.5_Å_xyz": "O 0.00 0.00 0.00; Ga 0.01 -0.34 -1.92; In -0.46 -1.67 1.26; In 0.37 1.59 1.57; In 2.31 -0.81 0.00; O 1.25 -1.75 -1.65; In -1.86 2.01 -0.62; O 0.11 2.85 -0.28; O 1.32 1.06 -2.32; O 2.28 0.66 1.70; O -1.42 1.01 -2.38; O -1.71 -1.56 -1.83; O -0.13 -0.22 2.95; O 1.58 -2.03 1.54; O -1.80 1.97 1.50; O -2.58 -1.41 1.41"}, "cell's_gap_eV": {"r²SCAN": 1.27, "HSE06": 2.28, "DD-PBE0": 3.02, "HISS": 3.25, "HSE06, relaxed": 2.34}, "calculated_static_permittivity_in_the_correction": 15.0, "charges": [{"charge": "+2", "starting_structures": "28, of which 3 went to another place or bonding", "has_settled_at_another_O_site": {"its_metals_(and_how_many_O_each_has)": "Ga at 1.90 Å (6 O), In at 2.11 Å (5 O), In at 2.18 Å (6 O)", "Bader_charge_e": -1.29, "electron's_potential_energy_over_the_mean_at_O_eV": 0.33}, "from_the_chosen_site_Å": 2.71, "film's_change": {"furthest_move": "In by 1.87 Å", "move_over_0.5_Å": "2 In and 3 O", "bonds_broken": "4 In–O and 1 Ga–O", "bonds_made": "4 In–O"}, "atoms_within_3.5_Å_xyz": "O -0.71 1.13 1.15; Ga -1.04 1.66 -0.57; In 1.27 1.07 1.88; O -1.40 0.86 -2.22; In -2.33 -1.80 -0.32; O 2.53 -0.70 1.44; O -3.08 0.08 -0.16; O 0.20 3.01 -0.87; O -0.83 -2.66 -1.54; In -1.58 0.02 2.80; O 0.58 -3.08 0.90; O 2.07 1.07 -2.31; O 0.48 -0.27 3.26; O -2.19 -1.80 1.72; O 2.72 1.91 0.72; Ga 2.29 -2.47 0.67", "formation_energy_eV": {"r²SCAN": 2.19, "HSE06": 2.26, "DD-PBE0": 2.92, "HISS": 3.29, "HSE06, relaxed": 2.3}, "of_which_the_images'_correction_in_r²SCAN_eV": 0.22, "formation_energy_at_the_chosen_site,_before_it_settles_eV": {"r²SCAN": 3.0, "HSE06": 3.14, "DD-PBE0": 3.81, "HISS": 4.32, "HSE06, relaxed": 3.19}}, {"charge": "+1", "starting_structures": "4, of which 4 gave electrons to the conduction band", "no_form": "r²SCAN found none here, and the hybrids weren't tried."}, {"charge": "0", "starting_structures": "38, of which 17 gave electrons to the conduction band", "trapped_electrons": {"of_the_highest_filled_level": "In with 5 O has 25% (and gains 0.77 e)"}, "film's_change": {"furthest_move": "In by 1.09 Å", "move_over_0.5_Å": "3 In, 1 Ga and 1 O", "bonds_broken": "5 In–O and 2 Ga–O", "bonds_made": "3 In–O and 1 Ga–O"}, "atoms_within_3.5_Å_xyz": "In -0.60 -1.21 0.61; In 0.37 1.63 1.67; Ga 0.43 -0.12 -2.50; In 2.41 -0.88 0.05; O 1.30 -1.52 -1.67; O 0.19 2.59 -0.30; In -1.83 1.96 -0.64; O -1.20 0.93 -2.35; O 1.30 -2.08 1.40; O 2.27 0.58 1.64; O -0.11 -0.15 2.91; O -1.92 -1.66 -1.64; O -1.80 1.98 1.50; O -2.62 -1.39 1.45; O 1.54 1.34 -2.64", "trapped_electrons'_Kohn–Sham_level_eV": {"r²SCAN": -0.1, "HSE06": -0.45, "DD-PBE0": -1.09, "HISS": -0.77, "HSE06, relaxed": -0.76}, "formation_energy_eV": {"r²SCAN": 3.69, "HSE06": 3.55, "DD-PBE0": 3.61, "HISS": 4.2, "HSE06, relaxed": 3.49}}], "level_(+2/0)_from_the_conduction_edge_eV": {"r²SCAN": 0.75, "HSE06": 0.65, "DD-PBE0": 0.34, "HISS": 0.46, "HSE06, relaxed": 0.59}, "stable_charge_at_the_conduction_edge,_before_any_hop": {"r²SCAN": "+2", "HSE06": "+2", "DD-PBE0": "+2", "HISS": "+2", "HSE06, relaxed": "+2"}, "those_methods_agree_on_it": true, "levels_with_every_charge_at_the_chosen_site_eV": {"(+2/0)": {"r²SCAN": 0.35, "HSE06": 0.21, "DD-PBE0": -0.1, "HISS": -0.06, "HSE06, relaxed": 0.15}}, "notes": ["At charge +2, the film doesn't go back once the defect is undone, but in r²SCAN stays 0.06 eV over where it began.", "At charge 0, in r²SCAN, the highest filled level lies over the conduction edge or within 0.3 eV of it, so in a larger cell the band may take its electrons.", "At charge 0, r²SCAN's search found a way under 0.2 eV high on which it gives electrons to the conduction band.", "At charge 0, the film doesn't go back once the defect is undone, but in r²SCAN stays 0.06 eV over where it began."], "note_on_the_runs": "A run of rough relaxations has up to four, with the time of all and the steps of the longest.", "run_times": ["rough r²SCAN relaxations of a search, in our DFT code, 31 runs (179 to 180 atoms): 57 to 754 s each on 8 vCPUs (AMD EPYC, Intel Xeon).", "relaxations with a learned potential, and not DFT, 2 runs (179 atoms): 7 to 9 s each on one shared H100.", "rough r²SCAN relaxations of a search, in our DFT code, 18 runs (179 to 180 atoms): 189 to 2,835 s each on 4 vCPUs (AMD EPYC, Intel Xeon).", "r²SCAN relaxation and single point, in our DFT code, 5 runs (179 to 180 atoms): 193 to 744 s each on 8 vCPUs (AMD EPYC, Intel Xeon).", "single points in HSE06, DD-PBE0, HISS, with the search for lower states, in our DFT code, 3 runs (179 atoms): 42 to 48 s each on one H100.", "HSE06 relaxation and single point, in our DFT code, 3 runs (179 atoms): 25 to 29 s each on one H100.", "the molecule O₂ in each method, in our DFT code (2 atoms): 43 s on one H200.", "r²SCAN force constants by finite differences, in our DFT code (180 atoms): 230 s on 8 vCPUs (AMD EPYC).", "rough r²SCAN relaxations of a search, in our DFT code (180 atoms): 9 s on one H200.", "r²SCAN relaxation and single point, in our DFT code (180 atoms): 24 s on one H200.", "single points in HSE06, DD-PBE0, HISS, with the search for lower states, in our DFT code (180 atoms): 54 s on one H200.", "HSE06 relaxation and single point, in our DFT code (180 atoms): 24 s on one H200.", "single points in r²SCAN, HSE06, DD-PBE0, HISS, with the search for lower states, in our DFT code (180 atoms): 154 s on one H200.", "single points in HSE06, with the search for lower states, in our DFT code (180 atoms): 47 s on one H200."]}